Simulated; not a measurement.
{"formula": "BaMgO2", "space_group": "Cmcm", "property": "point defect", "of": {"defect": "Ba on Mg's site"}, "method": {"name": "DD-RSH-CAM supercell at one k-point, with the atoms held where r²SCAN left them after a search in PBEsol, and corrected for its size", "program": "VASP 6.6.1, with our DFT code for the band gap and the permittivities, and pydefect 0.10.1 for the correction"}, "notes": ["Charges from +2 to −2 were calculated, in a supercell of 48 atoms whose images lie 10.0 Å apart. There, at one mean-value k-point, away from Γ, VASP relaxed 18 defect structures with PBEsol, and then, with r²SCAN, the best at each charge that the defect held. A relaxation stops, often at its first step in the second functional, once it is predicted to gain under 4 meV more in the first or 8 meV in the second, and that gain is counted. One that runs out of steps may have up to 50 meV left. The size correction (after Kumagai and Oba) uses a static permittivity of 13 to 21 by axis.", "VASP then ran DD-RSH-CAM on four of the defect's structures and on the perfect cell, with the atoms held. Those are the states that were stable in r²SCAN or might become so, and the hybrid hasn't tested any other charge. The valence-band top is the perfect cell's highest level, moved by r²SCAN's step from its k-point to the true top, and the gap of 6.2 eV is DD-RSH-CAM's by our DFT code. DD-RSH-CAM's share of exact exchange falls from 100% at short range to 28% at long range, which is the inverse of the crystal's electronic permittivity, and is half way between at 0.4 Å.", "An electron that might trap itself beside it wasn't sought. Only the nearest neighbours are listed, so longer bonds may be left out.", "In our tests on nine oxides of Zn, Cd or main-group metals, DD-RSH-CAM's gap was always wider than the measured one, by 0.7 eV on average. So this gap may be too wide, and levels may lie nearer one edge or both than is given.", "The remaining notes are on the crystal's structure and ground state.", "The gap in r²SCAN is typically 20 to 30% too narrow, by our tests."], "caution": "The crystal's structure or ground state is in some doubt; see the notes after the results.", "structure": {"cell": {"a": 3.484, "b": 12.075, "c": 5.985}, "sites": [["Ba", "4c", 0, 0.3717, 0.25], ["Mg", "4c", 0, 0.1039, 0.25], ["O", "4a", 0, 0, 0], ["O", "4c", 0, 0.6887, 0.25]], "relaxed_in": "r²SCAN", "starting_structure": "a calculated one from the Open Quantum Materials Database"}, "values": {"host_band_gap_eV": 6.24, "stable_charges": [1, 0], "transition_levels": [{"charges": "+1/0", "above_valence_band_eV": 1.85, "below_conduction_band_eV": 4.38}]}, "ground_state": {"method": "r²SCAN", "program": "our DFT code", "energy_above_hull_meV_per_atom": 72, "magnetic_order": "none"}, "notes_on_the_results": {"notes": ["As the Fermi level rises through the gap, the defect's charge goes from +1 to 0. (+1/0) lies 1.85 eV above the valence-band top and 4.38 eV below the conduction-band bottom. No negative state was found to be stable in the gap.", "Counting from the valence-band top, the study from r²SCAN's energies, in HSE06's gap of 4.7 eV, has (+1/0) at 1.23 eV. That puts (+1/0) 3.45 eV below HSE06's conduction-band bottom. That study's energy at a charge of +1 isn't plain r²SCAN's, whose self-interaction tends to spread a carrier. The trapped hole's energy is taken from its orbital, as calculated in the same structure without that carrier.", "At a charge of 0, it has 4 O at 2.33 to 2.44 Å, where Mg had 4 O at 1.95 to 2.02 Å, and lies 0.4 Å off the site. At a charge of +1, with one unpaired electron and 85% of the atoms' spin on two O, it has 4 O at 2.31 to 2.40 Å, where Mg had 4 O at 1.95 to 2.02 Å, and lies 0.5 Å off the site.", "With self-interaction taken out, the study in r²SCAN traps a hole 1.23 eV from the valence-band top, at a charge of +1. Methods can differ by half an eV or more on such a carrier, even on one structure.", "The remaining notes are on the crystal's structure and ground state.", "The crystal's relaxation began in space group Pnma with 16 atoms in the primitive cell, and ended within 0.03 Å of the higher symmetry of space group Cmcm.", "Another structure of this formula, one from the Materials Project in space group P3_121, lies 17 meV per atom below the crystal."], "on_the_method": {"known_error": "This sort of defect wasn't checked systematically, but donors' levels deeper than 0.1 eV were 0.4 eV from measured ones on average, and anion vacancies' 0.2 eV."}}, "run_times": {"this_property": ["Our DFT code, r²SCAN DFPT permittivity and Born charges with their ground state (8 atoms, 80 k-points, further k-points of its own for the field's response): 18 s on 4 vCPUs (AMD EPYC).", "Our DFT code, RPA@r²SCAN dielectric matrix at one q-point with its ground state (8 atoms, 6 k-points, 1,130 empty bands, 150 eV screening cutoff): 18 s on 16 vCPUs (Intel Xeon).", "Our DFT code, DD-RSH-CAM single point (8 atoms, 48 k-points): 22 s on 16 vCPUs (Intel Xeon).", "Our DFT code, DD-RSH-CAM's screened stand-in single point with band energies (8 atoms, 48 k-points, bands at 1 k-point): 23 s on 16 vCPUs (Intel Xeon).", "Our DFT code, r²SCAN single point (8 atoms, 80 k-points): 7 s on 4 vCPUs (Intel Xeon).", "Our DFT code, HSE06 single point with band energies (8 atoms, 48 k-points, bands at 1 k-point): 15 s on 16 vCPUs (Intel Xeon).", "Our DFT code, r²SCAN single point with band energies (8 atoms, 162 k-points, bands at 4 k-points): 9 s on 4 vCPUs (Intel Xeon).", "Our DFT code, r²SCAN DFPT Γ-point phonons, permittivity and Born charges with their ground state (8 atoms, 80 k-points, further k-points of its own for the field's response): 12 s on 16 vCPUs (AMD EPYC).", "pydefect, finite-size charge corrections, 31 runs: 1 to 5 s each on 4 vCPUs, summing to 79 s.", "Its runs, timed or not, include those on the perfect crystal, and the semilocal search for the defect's structures."]}}